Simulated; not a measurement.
{"formula": "K2YInCl6", "space_group": "R3", "property": "effective masses", "method": {"name": "r²SCAN+rVV10 without spin–orbit coupling or phonons, as the bare bands' conductivity masses, averaged over each edge's carriers at 300 K", "program": "The DFT code and BoltzTraP2 26.3.1", "known_error": "In our tests against HSE06 with spin–orbit coupling, r²SCAN's mean masses were 8% off for the electrons of 12 semiconductors and 13% off for the holes of nine, which were mostly too light."}, "notes": ["A carrier's mass is the harmonic mean over directions.", "The distance to the next band is the least at one k-point, among the states within 0.1 eV of the edge.", "Spin–orbit coupling on its heavy atoms can change the masses markedly.", "Coordinates of k are in the reciprocal axes of the conventional cell.", "The remaining notes are on the crystal's structure and ground state.", "The gap of a halide in r²SCAN+rVV10 is typically 25 to 35% too narrow, by our tests."], "values": {"electron_mass_mₑ": 2.1, "electron_masses_by_direction_mₑ": {"in the ab plane": 2.1, "along c": 2.0}, "electron_density_of_states_mass_mₑ": 5.5, "effective_density_of_conduction_states_at_300_K_per_cm3": 3.2e+20, "conduction_bottom_at": "zone-boundary point k = (0, 0, 1.5)", "distance_to_the_next_conduction_band_eV": 0.15, "hole_mass_mₑ": 2.0, "hole_masses_by_direction_mₑ": {"in the ab plane": 1.8, "along c": 2.4}, "hole_density_of_states_mass_mₑ": 2.1, "effective_density_of_valence_states_at_300_K_per_cm3": 7.5e+19, "valence_top_at": "zone-boundary point k = (0, 0, 1.5)", "distance_to_the_next_valence_band_eV": 1.76}, "structure": {"cell": {"a": 7.656, "c": 19.005}, "sites": [["K", "3a", 0, 0, 0], ["K", "3a", 0, 0, 0.4847], ["Y", "3a", 0, 0, 0.6996], ["In", "3a", 0, 0, 0.2119], ["Cl", "9b", 0.0214, 0.3988, 0.439], ["Cl", "9b", 0.0683, 0.6805, 0.2795]], "relaxed_in": "r²SCAN+rVV10", "starting_structure": "a calculated one from the Alexandria database"}, "ground_state": {"method": "r²SCAN+rVV10", "program": "dft", "energy_above_hull_meV_per_atom": 66, "magnetic_order": "none"}, "run_times": {"this_property": ["r²SCAN+rVV10 single point with band energies (10 atoms, 3×3×3 k-mesh, bands at 40 k-points): 19 s on 4 vCPUs (Intel Xeon).", "r²SCAN+rVV10 single point with band energies, 4 runs (10 atoms, 3×3×3 k-mesh): from 13 s (bands at 279 k-points) to 35 s (bands at 320 k-points) on 16 vCPUs (Intel Xeon), summing to 90 s.", "BoltzTraP2, band interpolation and Boltzmann transport (10 atoms, 4 bands, 557 irreducible k-points): 4 s on 4 vCPUs (Intel Xeon).", "Together these used 26 vCPU-minutes."]}}